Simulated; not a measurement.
{"formula": "Lu3Ga5O12", "space_group": "Ia-3d", "property": "point defect", "of": {"defect": "Mn on Ga's site", "site": ["Ga", "24d", 0.375, 0, 0.25]}, "method": {"name": "r²SCAN supercell at one k-point, searched from several starting structures in PBEsol, relaxed in VASP, given its energies by single points in our DFT code, corrected for its size, and set against HSE06's band edges", "program": "VASP 6.6.1 for the supercells' structures, with our DFT code for their energies, our DFT code for the band edges and the permittivity, and pydefect 0.10.1 for the correction", "known_error": "Twenty-nine levels of Ti to Cu, nearly all in tetrahedral semiconductors, were 0.2 eV from measured ones on average, but both in gaps of over 3.5 eV were 0.8 too high; formation energies were 0.5 eV off for Schottky and Frenkel pairs, nearly all in halides, and a like calculation of neutral oxygen vacancies was 0.8 eV off. All those tests but the oxygen vacancies' had VASP's energies for the supercells, and not our DFT code's. The cells weren't relaxed again in our DFT code, which would usually change the energies only slightly. A capture's relaxation and emission peak are more sensitive to that."}, "notes": ["The remaining notes are on the crystal's structure and ground state.", "The gap in r²SCAN is typically 20 to 30% too narrow, by our tests."], "caution": "Some of these results are doubtful; see the notes after them.", "values": {"host_band_gap_eV": 5.2, "stable_charges": [4, 3, 2, 1, 0, -1], "transition_levels": [{"charges": "+4/+3", "above_valence_band_eV": 0.06, "below_conduction_band_eV": 5.14}, {"charges": "+3/+2", "above_valence_band_eV": 0.41, "below_conduction_band_eV": 4.79}, {"charges": "+2/+1", "above_valence_band_eV": 1.99, "below_conduction_band_eV": 3.21}, {"charges": "+1/0", "above_valence_band_eV": 2.67, "below_conduction_band_eV": 2.53}, {"charges": "0/-1", "above_valence_band_eV": 3.35, "below_conduction_band_eV": 1.85}], "formation_energy_with_fermi_level_at_valence_band_top_eV": {"+4": -4.03, "+3": -3.97, "+2": -3.56, "+1": -1.57, "0": 1.1, "-1": 4.45}, "formation_energy_with_fermi_level_in_mid_gap_eV": 1.03, "growth_for_these_energies": {"favours_the_defect": "most", "chemical_potentials_from_elements_at_0_K_eV": {"Mn": -1.6, "Ga": -1.57}, "in_equilibrium_with": ["solid Mn₃O₄", "solid LuMnO₃ from the Materials Project", "solid LuMn₂O₅ from the Materials Project"]}, "unpaired_electrons": {"+4": 0, "+3": 1, "+2": 2, "+1": 3, "0": 4, "-1": 5}, "capture_of_a_carrier": {"charge_before": 0, "captures": "hole", "zero_phonon_line_eV": 2.67, "relaxation_energy_eV": 1.15, "mean_phonon_energy_meV": 66, "huang_rhys_factor": 17.4, "classical_barrier_to_nonradiative_capture_eV": 0.5, "emission_peak_if_radiative_eV": 1.51, "emission_width_at_300_K_eV": 0.7}}, "structure": {"cell": {"a": 12.172}, "sites": [["Lu", "24c", 0.125, 0, 0.25], ["Ga", "16a", 0, 0, 0], ["Ga", "24d", 0.375, 0, 0.25], ["O", "96h", 0.0266, 0.0569, 0.6505]], "relaxed_in": "r²SCAN", "starting_structure": "a calculated one from the Materials Project"}, "ground_state": {"method": "r²SCAN", "program": "our DFT code", "energy_above_hull_meV_per_atom": 0, "magnetic_order": "none"}, "notes_on_the_results": {"notes": ["Charges from +4 to −2 were calculated, in a supercell of 80 atoms whose images lie 10.5 Å apart. There, at one mean-value k-point, away from Γ, VASP relaxed 37 defect structures with PBEsol, and then, with r²SCAN, the best at each charge that the defect held. A relaxation stops, often at its first step in the second functional, once it is predicted to gain under 4 meV more in the first or 8 meV in the second, and that gain is counted. One that runs out of steps may have up to 50 meV left. The size correction (after Kumagai and Oba) uses a static permittivity of 13.2. Of two sites it is on the one that is lowest at a charge of +4, by 1.73 eV in PBEsol. Its other charges were started only there, and on another site its levels may differ.", "Aligned by the mean electrostatic potential, HSE06's valence-band top lies 0.84 eV below r²SCAN's, and its conduction-band bottom 0.33 eV above r²SCAN's, whose gap is 4.04 eV with the supercell's settings. Unless it is said below, a deep level stays put while those edges move, so its depth changes by that edge's shift.", "The formation energies and levels are from single points in our DFT code with r²SCAN, at the same k-point, on the structures that VASP relaxed: the perfect cell's and the defect's at charges of +4, +3, +2, +1, 0, −1 and −2. The elements' energies are our DFT code's too, as the chemical potentials are. The structures, the spins, the orbitals that decide which states count and the relaxation that follows a capture are VASP's. So are r²SCAN's own gap and band edges above, and the energy by which the perfect crystal traps a carrier, which therefore compares only roughly with the energies here.", "At a charge of +4, it has 4 O at 1.63 Å, where Ga had 4 O at 1.84 Å. At a charge of +3, with one unpaired electron and 82% of the atoms' spin on one Mn, it has 4 O at 1.66 Å, where Ga had 4 O at 1.84 Å. At a charge of +2, with two unpaired electrons and 89% of the atoms' spin on one Mn, it has 4 O at 1.70 Å, where Ga had 4 O at 1.84 Å. At a charge of +1, with three unpaired electrons and 93% of the atoms' spin on one Mn, it has 4 O at 1.78 Å, where Ga had 4 O at 1.84 Å. At a charge of 0, with four unpaired electrons and 93% of the atoms' spin on one Mn, it has 4 O at 1.87 Å, where Ga had 4 O at 1.84 Å.", "At a charge of 0 the defect can capture a hole from the valence-band top, which frees 2.67 eV. The atoms then move, by 2.2 amu^½ Å in mass-weighted distance, and give 1.15 eV to phonons, so the emission peaks at 1.51 eV. Of that relaxation, 0.37 eV is the correction for the cell's size, mostly for the ions' polarisation beyond it. The motion and its forces are only those within the cell. By the forces that set off that motion, the phonons' mean energy is 66 meV, and so the Huang–Rhys factor is 17. That makes the band 0.65 eV wide at half its height in the cold, and 0.70 eV at 300 K. The two states' parabolas cross 0.50 eV up, which is the classical barrier to capture without light. Any error in HSE06's gap passes into these energies. Stiff modes rule the phonons' mean energy, so the Huang–Rhys factor is a lower bound. This isn't the light of a transition within Mn's own d or f shells, which wasn't calculated. The hole is taken from its band's edge, though by this method it first traps itself in this crystal, by 0.48 eV, which would lower the zero-phonon line by as much. In our tests in GaN, this method's emission peaks were 0.15 to 0.9 eV too low.", "Where Mn has a partly filled d or f shell, its levels are less sure, since r²SCAN misplaces such a shell. That near the valence-band top, and at so high a charge, (+4/+3) may not lie in the gap at all, given the error of the correction for the cell's size.", "With the Fermi level at the valence-band top, the formation energy is 13.77 eV at a charge of −2. By these runs that charge is never stable, and in a larger cell the defect may not keep it.", "O₂ is taken as no richer than at 1000 K and 1 bar, and all else is at 0 K. With the Fermi level less than 1.78 eV above the valence-band top, or less than 0.75 eV below the conduction-band bottom, its energy is below zero, so it would form until it had pushed the Fermi level back.", "The size correction reaches 2.1 eV, so the energy at a charge of +4 is less sure. The level (+4/+3) lies inside r²SCAN's own valence band, and would leave the gap if it moved with that edge to HSE06's. The level (+3/+2) lies inside r²SCAN's own valence band, and would leave the gap if it moved with that edge to HSE06's. By this method, the last hole at a charge of +4 and +3 is bound hardly more deeply, if at all, than one that traps itself in the perfect crystal, which gains 0.48 eV with its self-interaction avoided. So it may belong or pass to the host, and those charges may not be stable. Its structure at a charge of −1 isn't described here, and may differ by bonds that are broken or made. Only the nearest neighbours are listed, so longer bonds may be left out. HSE06 often makes so wide a gap too narrow, by a few tenths of an eV or, in the widest, by over 2 eV, so levels may lie further from one edge or both than is given, and one just inside the true gap may be missed. The edges' error also passes into the formation energies of charged states, and of those with a shallow or localised carrier."]}, "run_times": {"this_property": ["Our DFT code, r²SCAN single point (80 atoms, 3×3×3 k-mesh): 17 s on 16 vCPUs (AMD EPYC).", "Our DFT code, r²SCAN single point, 8 runs (80 atoms, 1 k-point): from 29 s (charged cell) to 2.9 min (spin-polarised, charged cell) on 4 vCPUs (Intel Xeon), summing to 12 min.", "Our DFT code, HSE06 single point (80 atoms, 2×2×2 k-mesh): 3.9 min on 32 vCPUs (AMD EPYC).", "Our DFT code, r²SCAN single point with band energies (80 atoms, 3×3×3 k-mesh, bands at 4 k-points): 20 s on 16 vCPUs (AMD EPYC).", "Our DFT code, r²SCAN DFPT Γ-point phonons, permittivity and Born charges with their ground state (80 atoms, 3×3×3 k-mesh, further k-points of its own for the field's response): 8.7 min on 16 vCPUs (AMD EPYC).", "pydefect, finite-size charge corrections, 40 runs: 2 to 3 s each on 4 vCPUs (AMD EPYC), summing to 89 s.", "Its runs, timed or not, include those on the perfect crystal, and any on an element, but not those behind its hull of competing phases."]}}